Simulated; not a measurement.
{"formula": "Eu2W3O12", "space_group": "C2/c", "property": "relaxed structure and ground state", "method": {"name": "RPBE", "program": "dft", "in_general": "The crystal is relaxed with density functional theory in a plane-wave PAW code, using RPBE, a GGA functional, with spin. DFT starts from a learned potential's guess (PET-MAD or PET-OMat) where that lies near the starting structure, and from the starting structure too where the guess goes far. A few collinear magnetic orders are tried wherever a moment survives, and the relaxation keeps the starting symmetry unless such an order lowers it. All this is at 0 K, for perfectly ordered crystals, without zero-point energy, spin–orbit coupling, a Hubbard U or long-range dispersion forces.", "caveats": ["The ground state's runs didn't search the filling of the open d or f shell, so a state of lower energy, perhaps with a gap, may have been missed."]}, "notes": ["Eu's 4f electrons are in the valence. Functionals often place such levels poorly, and we haven't tested RPBE on them."], "caution": "Some of these results are doubtful; see the notes after them.", "structure": {"cell": {"a": 7.949, "b": 11.961, "c": 11.811, "beta": 110.25}, "sites": [["Eu", "8f", 0.163, 0.1205, 0.0923], ["W", "4e", 0, 0.8699, 0.25], ["W", "8f", 0.1418, 0.396, 0.5474], ["O", "8f", 0.0524, 0.2864, 0.4446], ["O", "8f", 0.0643, 0.4617, 0.9295], ["O", "8f", 0.1266, 0.2087, 0.8846], ["O", "8f", 0.1415, 0.052, 0.463], ["O", "8f", 0.1582, 0.0439, 0.7154], ["O", "8f", 0.2246, 0.3331, 0.6945]], "relaxed_in": "RPBE", "starting_structure": "a measured one from the Crystallography Open Database", "before_relaxation": {"space_group": "C2/c", "cell": {"a": 7.676, "b": 11.463, "c": 11.396, "beta": 109.63}, "sites": [["Eu", "8f", 0.1662, 0.1232, 0.0934], ["W", "4e", 0, 0.8682, 0.25], ["W", "8f", 0.1452, 0.3935, 0.5507], ["O", "8f", 0.052, 0.286, 0.442], ["O", "8f", 0.053, 0.459, 0.923], ["O", "8f", 0.132, 0.208, 0.888], ["O", "8f", 0.141, 0.05, 0.462], ["O", "8f", 0.161, 0.045, 0.721], ["O", "8f", 0.222, 0.32, 0.695]]}}, "values": {"volume_Å3_per_atom": 15.49, "density_g_per_cm3": 6.6, "formation_energy_eV_per_atom": -2.305, "band_gap_eV": 0.0, "magnetic_order": "ferromagnetic", "net_spin_moment_μB_per_formula_unit": 12.0, "largest_atomic_spin_moment_μB": 6.09}, "measured": ["Measured at an unlisted temperature: a = 7.676 Å, b = 11.463 Å, c = 11.396 Å and β = 109.63° (Templeton and Zalkin, Acta Crystallographica 16, 762, 1963; COD 2310499). The relaxed volume is 11.6% larger. In the measured cell, the relaxed fractional coordinates put every atom within 0.16 Å of its measured place."], "notes_on_the_results": {"notes": ["Relaxed Eu₂W₃O₁₂: space group C2/c, 34 atoms in the primitive cell, 15.49 Å³ per atom, 6.60 g/cm³", "Neighbours: Eu has 8 O at 2.42 to 2.59 Å. W1 has 4 O (2 at 1.78 and 2 at 1.82 Å) [WO₄ tetrahedron, angles 106 to 118°]. W2 has 5 O at 1.76 to 2.15 Å [distorted WO₅ square pyramid]. O1, O5 and O6 have 1 W at 1.76 to 1.80 Å and 1 Eu at 2.43 to 2.56 Å. O2 has 2 W at 1.92 and 2.15 Å (107° apart) and 1 Eu at 2.47 Å. O3 and O4 have 1 W at 1.82 to 1.87 Å and 2 Eu at 2.42 to 2.59 Å. The shortest W–W distance is 3.28 Å, Eu–W 3.76 Å and Eu–Eu 3.98 Å.", "Formation energy: −2.305 eV per atom, from hcp Eu (space group P6_3/mmc, ferromagnetic in RPBE; RPBE puts this form 24 meV per atom lower than bcc Eu), bcc W (space group Im-3m) and O₂ molecules.", "A moment of about 6 μB marks Eu as trivalent, or nearly so. The real trivalent ion has no moment in its ground state, since its orbital moment, which is left out here, cancels its spin. Functionals also tend to put its one empty majority-spin 4f level too low, which can make a gap far too narrow.", "Magnetism: ferromagnetic, with a net moment of 12.00 μB per formula unit (μ₀M = 0.531 T). The moments within atomic spheres, whose radii are about 0.4 of each atom's shortest bond and so grow with it, are Eu 6.09, O2 −0.04, O4 −0.09, O5 −0.04, O6 −0.05 μB.", "This is the lowest state found from 15 collinear starts. On the structure relaxed from parallel spins, rougher runs with fewer k-points give the states these energies in meV per Eu, by the share of Eu–Eu pairs that are opposed: parallel, 0; none at 3.98 Å, all at 4.28 Å and none at 5.22 Å, +4.3; none at 3.98 Å, none at 4.28 Å and all at 5.22 Å, +10.5; none at 3.98 Å, all at 4.28 Å and all at 5.22 Å, +10.6; all at 3.98 Å, none at 4.28 Å and none at 5.22 Å, +18.4. With the full k-points, and relaxed only where that promised a gain, the best other state lies 4.3 meV per Eu higher. The list leaves out further states, from +13.9 up.", "Band gap (RPBE): none, or under 0.05 eV. Its Fermi level lies about 0.1 eV below a gap of about 3.5 eV, with 4 holes between them for every 34 atoms. The density of states at the Fermi level, averaged over about 0.1 eV, is 1.09 per eV per atom. Its spin polarisation is 100%, in favour of the majority spin. It is a half-metal: the minority spin has a gap of 3.96 eV, with the Fermi level 0.34 eV above the gap's lower edge."], "on_the_method": {"caveats": ["A moment of about 6 μB marks Eu as trivalent, or nearly so. The real trivalent ion has no moment in its ground state, since its orbital moment, which is left out here, cancels its spin. Functionals also tend to put its one empty majority-spin 4f level too low, which can make a gap far too narrow."]}}, "run_times": {"this_calculation": ["The learned potential PET-OMat, first guess at the structure, which DFT may not use (34 atoms): 14 s on 4 vCPUs (Intel Xeon).", "RPBE single point (34 atoms, 18 k-points, spin-polarised): 55 s on 4 vCPUs (AMD EPYC).", "RPBE single point, 19 runs (spin-polarised): from 21 s (34 atoms, 45 k-points, light settings) to 16 min (136 atoms, 12 k-points, light settings) on 16 vCPUs, summing to 52 min.", "RPBE single point (136 atoms, 54 k-points, spin-polarised): 19 min on 32 vCPUs (Intel Xeon).", "RPBE relaxation, 2 runs (spin-polarised): 18 min (34 atoms, 96 k-points, 11 steps) and 4.8 h (136 atoms, 24 k-points, 8 steps) on 16 vCPUs.", "RPBE relaxation, with its SCF unconverged (136 atoms, 24 k-points, spin-polarised): 57 min on 16 vCPUs (AMD EPYC).", "RPBE relaxation, out of memory (136 atoms, 24 k-points, spin-polarised): 7 s on 32 vCPUs (AMD EPYC).", "RPBE single point with band energies, 2 runs (34 atoms, 216 k-points, spin-polarised): 2.2 min (bands at 25 k-points) and 2.9 min (bands at 114 k-points) on 16 vCPUs (AMD EPYC).", "Together these used 123 vCPU-hours."]}}